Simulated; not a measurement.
{"formula": "Ca2MgO3", "space_group": "P-3m1", "property": "point defect", "of": {"defect": "interstitial Ca"}, "method": {"name": "DD-RSH-CAM supercell at one k-point, with the atoms held where r²SCAN left them after a search in PBEsol, and corrected for its size", "program": "VASP 6.6.1, with our DFT code for the band gap and the permittivities, and pydefect 0.10.1 for the correction", "known_error": "This sort of defect wasn't checked systematically, but donors' levels deeper than 0.1 eV were 0.4 eV from measured ones on average, and anion vacancies' 0.2 eV."}, "notes": ["Charges from +2 to −2 were calculated, in a supercell of 54 atoms whose images lie 9.8 Å apart. There, at one mean-value k-point, away from Γ, VASP relaxed eleven defect structures with PBEsol, and then, with r²SCAN, the best at each charge that the defect held. A relaxation stops, often at its first step in the second functional, once it is predicted to gain under 4 meV more in the first or 8 meV in the second, and that gain is counted. One that runs out of steps may have up to 50 meV left. The size correction (after Kumagai and Oba) uses a static permittivity of 13.2 to 13.9 by axis.", "Only its likeliest places were calculated, so a lower one may have been missed.", "The remaining notes are on the crystal's structure and ground state.", "The gap in r²SCAN is typically 20 to 30% too narrow, by our tests."], "caution": "Some of these results are doubtful; see the notes after them.", "structure": {"cell": {"a": 3.257, "c": 7.999}, "sites": [["Ca", "2d", "1/3", "2/3", 0.323], ["Mg", "1a", 0, 0, 0], ["O", "1b", 0, 0, 0.5], ["O", "2d", "1/3", "2/3", 0.8536]], "relaxed_in": "r²SCAN", "starting_structure": "a calculated one from the Open Quantum Materials Database"}, "values": {"stable_charges": null, "transition_levels": null}, "ground_state": {"method": "r²SCAN", "program": "our DFT code", "energy_above_hull_meV_per_atom": 80, "magnetic_order": "none"}, "notes_on_the_results": {"notes": ["VASP then ran DD-RSH-CAM on five of the defect's structures and on the perfect cell, with the atoms held. Those are the states that were stable in r²SCAN or might become so, and the hybrid hasn't tested any other charge. The valence-band top is the perfect cell's highest level, moved by r²SCAN's step from its k-point to the true top, and the gap of 7.5 eV is DD-RSH-CAM's by our DFT code. DD-RSH-CAM's share of exact exchange falls from 100% at short range to 29% at long range, which is the inverse of the crystal's electronic permittivity, and is half way between at 0.3 Å.", "Its levels in DD-RSH-CAM aren't settled, since at a charge of +1 a carrier has a wide orbital, which in so small a cell gains up to 0.6 eV too much by exchange with itself.", "Counting from the valence-band top, the study from r²SCAN's energies, in HSE06's gap of 5.7 eV, has (+2/+1) not settled; (+1/0) not settled. Not all of that study's levels are settled.", "These further numbers aren't settled. By DD-RSH-CAM's own states, at +2, +1, 0, −1 and −2, (+2/+1) lies 0.92 eV below the conduction-band bottom. The energy of an electron in a wide orbital depends on the cell. At its one k-point, the perfect crystal's lowest empty level lies 0.32 eV above the conduction-band bottom, and the electron gains up to 0.59 eV by exchange with itself."]}, "run_times": {"this_property": ["Our DFT code, r²SCAN DFPT permittivity and Born charges with their ground state (6 atoms, 144 k-points, further k-points of its own for the field's response): 7 s on 4 vCPUs (Intel Xeon 6975P-C).", "Our DFT code, RPA@r²SCAN dielectric matrix at one q-point with its ground state (6 atoms, 9 k-points, 660 empty bands, 150 eV screening cutoff): 5 s on 4 vCPUs (AMD EPYC).", "Our DFT code, DD-RSH-CAM single point (6 atoms, 72 k-points): 11 s on 16 vCPUs (AMD EPYC).", "Our DFT code, DD-RSH-CAM's screened stand-in single point with band energies (6 atoms, 72 k-points, bands at 1 k-point): 7 s on 16 vCPUs (Intel Xeon).", "Our DFT code, r²SCAN single point (6 atoms, 144 k-points): 2 s on 4 vCPUs (Intel Xeon 6975P-C).", "Our DFT code, HSE06 single point with band energies (6 atoms, 72 k-points, bands at 1 k-point): 7 s on 16 vCPUs (AMD EPYC).", "Our DFT code, r²SCAN single point with band energies (6 atoms, 243 k-points, bands at 4 k-points): 4 s on 4 vCPUs (Intel Xeon 6975P-C).", "Our DFT code, r²SCAN DFPT Γ-point phonons, permittivity and Born charges with their ground state (6 atoms, 144 k-points, further k-points of its own for the field's response): 19 s on 4 vCPUs (AMD EPYC).", "pydefect, finite-size charge corrections, 20 runs: 2 to 3 s each on 4 vCPUs, summing to 44 s.", "Its runs, timed or not, include those on the perfect crystal, and the semilocal search for the defect's structures."]}}